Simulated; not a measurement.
{"formula": "Ta3Rh2Pt3", "space_group": "Immm", "property": "plasma frequency and Fermi velocity", "method": {"name": "r²SCAN", "program": "The DFT code and BoltzTraP2 26.3.1", "known_error": "In our tests on 28 metals, its plasma frequencies missed the measured ones by 13% in the median and were mostly too high, most of all in the magnets Fe and FeSn, at 1.7 and 2.6 times the measured."}, "notes": ["BoltzTraP2 interpolated the bands from 1972 irreducible k-points. The sums over the Fermi surface are at 300 K, without spin–orbit coupling. The plasma frequency is Drude's, unscreened. All electrons are taken to have one mean free path λ, which isn't calculated. Correlations that make electrons heavier are left out."], "values": {"plasma_frequency_eV": 4.51, "rms_fermi_velocity_1e5_m_per_s": 4.56, "resistivity_times_mean_free_path_1e-16_ohm_m2": 12.3, "lowest_plasma_frequency_eV": 3.11, "highest_plasma_frequency_eV": 5.29, "resistivity_times_mean_free_path_along_best_axis_1e-16_ohm_m2": 9.91, "resistivity_times_mean_free_path_along_worst_axis_1e-16_ohm_m2": 22.7}, "structure": {"cell": {"a": 3.975, "b": 3.986, "c": 15.749}, "sites": [["Ta", "2a", 0, 0, 0], ["Ta", "4j", 0.5, 0, 0.136], ["Rh", "4i", 0, 0, 0.2517], ["Pt", "2c", 0.5, 0.5, 0], ["Pt", "4j", 0.5, 0, 0.3774]], "relaxed_in": "r²SCAN", "starting_structure": "a calculated one from the Alexandria database"}, "ground_state": {"method": "r²SCAN", "program": "dft", "energy_above_hull_meV_per_atom": 53, "magnetic_order": "none"}, "notes_on_the_results": {"notes": ["The plasma frequency is 5.29 eV along b, 4.82 along a and 3.11 along c, with a root mean square of 4.51. On their own k-mesh, these sums have 0.58 states per eV and atom at the Fermi level.", "The resistivity times λ is 9.91 × 10⁻¹⁶ Ω m² along a, 10.1 along b and 22.7 along c, with a harmonic mean of 12.3."]}, "run_times": {"this_property": ["r²SCAN single point with band energies (8 atoms, 392 k-points, bands at 110 k-points): 10 s on 4 vCPUs (AMD EPYC).", "r²SCAN single point with band energies, 7 runs (8 atoms, 392 k-points): from 7 s (bands at 278 k-points) to 21 s (bands at 986 k-points) on 16 vCPUs (AMD EPYC), summing to 1.7 min.", "BoltzTraP2, band interpolation and Boltzmann transport, 4 runs (8 atoms, 7 bands): from 5 s (110 irreducible k-points) to 22 s (1,972 irreducible k-points) on 4 vCPUs (Intel Xeon), summing to 41 s.", "Together these used 30 vCPU-minutes."]}}